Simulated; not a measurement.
{"formula": "Sr2YAlCr2O7", "space_group": "Ima2", "property": "magnetic ordering temperature, exchange couplings and magnons", "method": {"name": "r²SCAN linear response, with a classical Monte Carlo", "program": "The DFT code and UppASD 6.0.2", "known_error": "On insulators it came within a fifth of the measured ordering temperature for 10 of 16 in our first test, but within a quarter for only 3 of 11 in a second, where it gave 0.5 to 5 times the measured one."}, "notes": ["These values belong to the calculated collinear order, which may well not be the real one, and another order would have others.", "The spins are turned slightly, with all the electrons free to relax, and the energy is mapped on E = −Σ J e·e over pairs of unit vectors, so a positive J favours parallel spins.", "The response is on a k-mesh of 64 points, with 272 empty bands and a smearing of 0.05 eV.", "The response leaves out the U with which the crystal was relaxed.", "The Curie–Weiss temperature is much rougher than an ordering temperature, and can have the wrong sign where couplings compete.", "A coupling's neighbours are the number of such pairs that an atom of its first site has, on average.", "With the same couplings, quantum spins S would have mean-field and Curie–Weiss temperatures (S + 1)/S times as large as these classical ones.", "For Cr, Mn, Fe and Ni, r²SCAN's couplings are about 1.1 to 1.7 times too strong (judging by Alaei et al., arXiv:2504.15764). Classical spins order too low, which partly hides that in the temperature.", "The remaining notes are on the crystal's structure and ground state.", "In our tests on oxides, the gap in r²SCAN with a U missed measured ones by 0.5 eV on average, and was about as often too wide as too narrow.", "r²SCAN+U can choose the wrong magnetic order, or give one to a crystal that really has none."], "caution": "Some of these results are doubtful; see the notes after them.", "structure": {"cell": {"a": 22.187, "b": 5.613, "c": 5.465}, "sites": [["Sr", "8c", 0.1547, 0.0207, 0], ["Y", "4a", 0, 0, 0.0032], ["Al", "4b", 0.25, 0.5742, 0.9751], ["Cr", "8c", 0.0702, 0.5007, 0.0073], ["O", "4b", 0.25, 0.6625, 0.66], ["O", "8c", 0.0654, 0.2253, 0.2321], ["O", "8c", 0.0694, 0.7236, 0.2848], ["O", "8c", 0.1795, 0.0558, 0.5257]], "relaxed_in": "r²SCAN+U (U = 1 eV on Cr)", "starting_structure": "a calculated one from the Materials Project"}, "values": {"neel_temperature_K": 357, "mean_field_temperature_K": 1120, "curie_weiss_temperature_K": -1230, "model_keeps_the_order": true, "magnon_bandwidth_meV": 158, "fastest_magnon_speed_km_per_s": 46, "mean_spins_with_what_they_induce_μB": {"Cr": 3.5}, "chief_couplings": [{"pair": "Cr–Cr", "distance_Å": 3.12, "neighbours": 1, "spins": "opposed", "J_meV": -171.1}, {"pair": "Cr–Cr", "distance_Å": 3.92, "neighbours": 4, "spins": "opposed", "J_meV": -33.0}, {"pair": "Cr–Cr", "distance_Å": 5.01, "neighbours": 4, "spins": "parallel", "J_meV": -3.1}, {"pair": "Cr–Cr", "distance_Å": 7.98, "neighbours": 1, "spins": "parallel", "J_meV": -0.12}]}, "ground_state": {"method": "r²SCAN+U", "program": "dft", "energy_above_hull_meV_per_atom": 50, "magnetic_order": "antiferromagnetic"}, "notes_on_the_results": {"notes": ["In this calculation it is an insulator.", "All of one atom's couplings add up to: Cr +289 meV. In such a sum each counts as positive where it favours this order. The model fades them out between 7 and 14 Å, and each sum is of the faded ones, though the chief couplings are given whole. In the model, parallel spins lie 303 meV per spin above this order, with the structure held.", "This order isn't quite stable in the model, but cooling it in UppASD finds nothing that is lower by a thousandth of its energy.", "In one direction its order has next to no stiffness, since its layers or chains are hardly coupled or since couplings cancel, and a lone layer or chain of such spins never quite orders. So the Monte Carlo's figure is only an estimate: the temperature at which the order spreads across the finite sample that was simulated, or across one of its layers. Whether and where the real crystal orders would depend on its anisotropy and on quantum fluctuations, which are left out.", "The magnons are from linear spin-wave theory without anisotropy. The long waves' speed in the slowest direction couldn't be settled.", "The remaining notes are on the crystal's structure and ground state.", "The lowest calculated mixture of competing phases rests on the fitted energy of Cr, with which that metal's compounds are usually off by 0.1 eV for each of its atoms, and seldom by over 0.3. Alloys and other metal-rich compounds of Cr are left out in r²SCAN+U, and one of them might lower the mixture."]}, "run_times": {"this_property": ["r²SCAN single point (26 atoms, 48 k-points, spin-polarised, light settings): 15 s on 16 vCPUs (AMD EPYC).", "r²SCAN single point with exchange couplings (26 atoms, 64 k-points, spin-polarised): 9.4 min on 16 vCPUs (AMD EPYC).", "UppASD, classical Heisenberg Monte Carlo temperature scan with the model's ground state and spin waves (4 spins and 256 couplings per cell, supercells of some thousands of spins): 30 s on 16 vCPUs (Intel Xeon).", "Together these used 2.7 vCPU-hours."]}}